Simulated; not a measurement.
{"material": "A free film of tetragonal (P4₂/nmc) ZrO2 with (101) faces, 5 layers of cations thick, at its crystal's own lattice, with 1 × (HF taken up) on each face of the cell", "series": ["A free film of tetragonal (P4₂/nmc) ZrO2 with (101) faces, 5 layers of cations thick, at its crystal's own lattice, with both faces ended alike. What changes is the ending.", "A free film of a compound in the phase tetragonal (P4₂/nmc) with (101) faces, 5 layers of cations thick, at its crystal's own lattice, with 1 × (HF taken up) on each face of the cell. What changes is the compound.", "A free film of ZrO2 with faces that come from the fluorite cube's {111}, 5 layers of cations thick, at its crystal's own lattice, with 1 × (HF taken up) on each face of the cell. What changes is the phase and its face.", "A free film of tetragonal (P4₂/nmc) ZrO2 with (101) faces, 5 layers of cations thick, at its crystal's own lattice, with n × (HF taken up) on each face of the cell. What changes is the number n."], "method": "Plane-wave PAW DFT in VASP 6.6.1, with static nuclei and a 600 eV cutoff, on a neutral periodic film of Zr20O40F2H2 with 14 Å of vacuum and a dipole correction. It was cut from the crystal's r²SCAN+rVV10 structure (indexed on a cell of 3.595, 3.595 and 5.204 Å at 90.0°, 90.0° and 90.0°), with a face of 7.189 × 7.275 Å at 60.4°. Energies are on a 1×2 k-mesh that is shifted off Γ. Levels are on a 2×2 one with Γ, which can miss a band's edge, and so are HSE06's energies, as differences from r²SCAN+rVV10's. One-shot HSE06 is HSE06's energy and levels on r²SCAN+rVV10's orbitals, without self-consistency. There is no vibrational energy, substrate or electrode. The learned potential PET-MAD, with an electrostatic term of ours, relaxed 423 arrangements of a face on 1 cut of the crystal, with the inside held, and then 35 whole films. It also relaxed 2 starts made from the forms that like films take at another thickness or strain, in a smaller cell or in a like compound. With steps from PET-MAD, r²SCAN+rVV10 relaxed 1 structure. No larger cell was searched, and no other phase unless this film or a like one fell into it. Every atom was free, with no symmetry. The other functionals' values are single points on that structure and on its crystal's. By our own marks, a film keeps its phase if at most a twentieth of its middle layers' bonds break, as few are new, and as vectors they lie within 0.3 Å of the crystal's on average, and keep 40% of the differences between their lengths. A bond that moves by over 1.2 Å counts as broken.", "known_errors": ["We have no measured energy for this sort of ending.", "The crystals' ionisation energies in HSE06, one-shot or self-consistent, against 9 from photoemission on oxides and GaN: 7% off on average (our mark is 10%), and 3 are too large in size; the changes between them are 71% off (mark 50%), and 24 of 27 go the right way. This missed our marks.", "A search with twice the effort, from another seed, found a lower form, by over 0.02 J/m², in 3 of 34 films with an ending or moved ions that keep their phase. The largest gain was 0.09 J/m², or 8% of their mean surface energy.", "The records give the forms so found, but a film with no such start may have missed as much.", "With hydrogen on the faces, the levels depend on which of several nearly tied arrangements is lowest. In 33 of our first 94 watered films with several forms, those within 0.1 eV of each other differed by over 0.5 eV in the vacuum's step, and by up to 1.9 eV, or 30% of an ionisation energy.", "In PBEsol, Quantum ESPRESSO's energies for each area differ from VASP's by 1.1% on average, in 82 of our bare films.", "On average over the 319 of our bare ZrO2 films that had both, one-shot HSE06 differs from self-consistent HSE06 by 0.2% in the energy for each area, +0.05 eV (+0.6%) in the ionisation energy and +0.12 eV (+2.4%) in the gap."], "thickness_at_the_crystal's_density_nm": 1.48, "r²SCAN+rVV10_phase": "Of the 64 bonds that its middle has as cut, it has broken 0, and it has made 0 new. As vectors they lie 0.05 Å from the crystal's, and have 97% of the differences between their lengths. The coordination there is 6.7. So it keeps its phase.", "energies": {"about": "The film's energy over that of its crystal and the gases, for the area of its two faces, so it's their mean. The cell takes up 2 HF, as free molecules at 0 K.", "surface_energy_J_per_m2": {"r²SCAN+rVV10": 0.636, "r²SCAN": 0.44, "PBEsol": 0.43, "LDA": 0.545, "one-shot HSE06": 0.393, "spread_as_percent_of_the_main_value": 38}, "the_compound's_usual_phase": "monoclinic (P2₁/c)", "the_film's_energy_over_that_phase's_crystal_and_the_gases_meV_per_cation": {"r²SCAN+rVV10": 241.5, "r²SCAN": 204.5, "PBEsol": 200.7, "LDA": 209.5, "one-shot HSE06": 208.2}, "its_own_crystal's_part_of_that_meV_per_cation": {"r²SCAN+rVV10": 60.9, "r²SCAN": 79.8, "PBEsol": 78.7, "LDA": 54.7, "one-shot HSE06": 96.6}, "coverage": "2.20 × (HF taken up) per nm²", "energy_of_the_change_from_the_bare_film_eV": {"for": "each (HF taken up)", "r²SCAN+rVV10": -2.34, "r²SCAN": -2.268, "PBEsol": -2.16, "LDA": -2.456, "one-shot HSE06": -2.176, "methods_agree_on_the_sign": "yes"}}, "r²SCAN+rVV10_stress": {"about": "The film's stress beyond its crystal's, as the mean of its two faces. It's positive where a face would shrink, and x is along the cell's first axis.", "surface_stress_N_per_m": {"xx": 2.16, "yy": 3.11, "xy": 0.96}}, "levels_eV": {"the_top's_vacuum_over_the_bottom's": {"r²SCAN+rVV10": 0.01, "r²SCAN": 0.01, "PBEsol": 0.01, "LDA": 0.01}, "about_the_edges": "Against the vacuum beside each face. The film's own edges are its last filled and first empty levels, wherever in the film they lie. The crystal's edges are those of the bulk, placed by the mean potential at the middle layers' cations, so they leave out surface states and confinement.", "the_film's_own_edges": {"r²SCAN+rVV10": {"top": {"ionisation_energy": 7.63, "electron_affinity": 3.08}, "bottom": {"ionisation_energy": 7.62, "electron_affinity": 3.07}, "gap": 4.54}, "one-shot HSE06": {"top": {"ionisation_energy": 8.38, "electron_affinity": 2.59}, "bottom": {"ionisation_energy": 8.37, "electron_affinity": 2.59}, "gap": 5.79}}, "the_crystal's_edges": {"r²SCAN+rVV10": {"top": {"ionisation_energy": 7.83, "electron_affinity": 3.24}, "bottom": {"ionisation_energy": 7.82, "electron_affinity": 3.24}, "gap": 4.59}, "one-shot HSE06": {"top": {"ionisation_energy": 8.55, "electron_affinity": 2.76}, "bottom": {"ionisation_energy": 8.54, "electron_affinity": 2.75}, "gap": 5.79}}, "change_in_the_crystal's_ionisation_energy_from_the_bare_film_as_the_faces'_mean": {"r²SCAN+rVV10": 0.25, "one-shot HSE06": 0.24, "methods_agree_on_the_sign": "yes"}}, "r²SCAN+rVV10_structure": {"about": "Coordinations are Hoppe's effective ones, with their weighted bond lengths. An anion's charge is Bader's, with its hydrogens'. A face's anions are those down to 1.2 Å under its outer layer of cations.", "space_group_within_0.05_A": "P-1", "its_cut_leaves_two_like_faces": true, "the_crystal": {"coordination": 6.7, "bond_A": 2.156, "bader_charge_e": 2.69, "anions": ["8 O on 4 cations at 2.23 Å, -1.34 e"]}, "layers_of_cations_from_the_top": {"coordination": [5.9, 6.7, 6.7, 6.7, 5.9], "bond_A": [2.127, 2.159, 2.159, 2.159, 2.127], "bader_charge_e": [2.68, 2.69, 2.69, 2.69, 2.68]}, "spacings_between_them_A": [2.937, 2.961, 2.96, 2.937], "their_changes_from_the_crystal's_percent": [-0.7, 0.1, 0.1, -0.7], "each_face's_anions_and_any_foreign_ones_inside": {"top": ["1 F on 1 cation at 1.95 Å, -0.73 e", "5 O on 3 cations at 2.17 Å, -1.34 e", "2 O on 4 cations at 2.21 Å, -1.33 e", "1 OH on 2 cations at 2.24 Å, -0.70 e"], "bottom": ["1 F on 1 cation at 1.95 Å, -0.73 e", "4 O on 3 cations at 2.17 Å, -1.33 e", "3 O on 4 cations at 2.22 Å, -1.34 e", "1 OH on 2 cations at 2.24 Å, -0.71 e"]}, "cell_A": [[7.189, 0.0, 0.0], [3.595, 6.325, 0.0], [0.0, 0.0, 29.9]], "fractional_positions": {"F": "0.7433 0.4360 0.7653; 0.6773 0.2170 0.2347", "H": "0.4478 0.6052 0.7610; 0.9738 0.0473 0.2390", "O": "0.3497 0.6551 0.7359; 0.9503 0.6200 0.7207; 0.4682 0.0687 0.7194; 0.9607 0.0661 0.7163; 0.1139 0.2736 0.6772; 0.5940 0.3188 0.6771; 0.6109 0.7159 0.6712; 0.1542 0.7305 0.6647; 0.7610 0.9523 0.6314; 0.2782 0.9562 0.6258; 0.3015 0.3867 0.6202; 0.8086 0.3922 0.6174; 0.4426 0.6112 0.5792; 0.9391 0.6216 0.5790; 0.9659 0.0515 0.5700; 0.4809 0.0493 0.5692; 0.6104 0.2795 0.5301; 0.1079 0.2792 0.5293; 0.6418 0.7123 0.5199; 0.1446 0.7112 0.5195; 0.2770 0.9414 0.4806; 0.7798 0.9404 0.4802; 0.3133 0.3736 0.4708; 0.8107 0.3731 0.4701; 0.9402 0.6033 0.4309; 0.4553 0.6013 0.4301; 0.4823 0.0312 0.4212; 0.9790 0.0415 0.4209; 0.6130 0.2603 0.3828; 0.1199 0.2662 0.3799; 0.1431 0.6964 0.3743; 0.6601 0.7006 0.3688; 0.2669 0.9223 0.3354; 0.8104 0.9367 0.3290; 0.8271 0.3340 0.3231; 0.3079 0.3789 0.3229; 0.4606 0.5867 0.2838; 0.9533 0.5836 0.2808; 0.4709 0.0327 0.2795; 0.0709 0.9980 0.2643", "Zr": "0.8067 0.4154 0.7014; 0.7845 0.9240 0.6992; 0.2818 0.9339 0.6949; 0.2764 0.4381 0.6937; 0.6217 0.7497 0.6011; 0.6246 0.2532 0.6006; 0.1217 0.2535 0.5976; 0.1244 0.7527 0.5969; 0.4641 0.0734 0.5006; 0.4645 0.5732 0.5003; 0.9572 0.0794 0.4999; 0.9576 0.5792 0.4995; 0.2972 0.9000 0.4032; 0.3000 0.3991 0.4025; 0.7969 0.3996 0.3996; 0.7999 0.9030 0.3990; 0.1448 0.2151 0.3065; 0.1397 0.7187 0.3052; 0.6367 0.7288 0.3010; 0.6150 0.2370 0.2987"}}, "run_times": ["a crystal's r²SCAN+rVV10 relaxation in VASP, with steps from PET-MAD, 2 runs (12 atoms): 274 to 305 s each on 16 vCPUs (AMD EPYC).", "a search of the faces with the learned potential PET-MAD, 5 runs (60 to 64 atoms): 182 to 395 s each on 16 vCPUs (AMD EPYC, Intel Xeon).", "a film's r²SCAN+rVV10 relaxation in VASP, with steps from PET-MAD, 3 runs (60 to 64 atoms): 1,283 to 1,790 s each on 16 vCPUs (AMD EPYC).", "relaxations with the learned potential PET-MAD, 4 runs (60 to 64 atoms): 54 to 98 s each on 8 vCPUs (AMD EPYC, Intel Xeon).", "a film's single points in VASP, in r²SCAN+rVV10, r²SCAN, PBEsol and the LDA, with Bader's charges by critic2, 2 runs (60 to 64 atoms): 1,473 to 1,837 s each on 16 vCPUs (AMD EPYC).", "a film's one-shot HSE06 single point in VASP, after one in r²SCAN+rVV10, 2 runs (60 to 64 atoms): 1,284 to 1,447 s each on 16 vCPUs (AMD EPYC).", "a crystal's single points in VASP, in r²SCAN+rVV10, r²SCAN, PBEsol and the LDA, with Bader's charges by critic2 (12 atoms): 263 s on 8 vCPUs (AMD EPYC).", "a crystal's one-shot HSE06 single point in VASP, after one in r²SCAN+rVV10, 3 runs (12 atoms): 183 to 312 s each on 8 vCPUs (AMD EPYC).", "a crystal's single points in VASP, in r²SCAN+rVV10, r²SCAN, PBEsol and the LDA, with Bader's charges by critic2, 2 runs (12 atoms): 155 to 179 s each on 16 vCPUs (AMD EPYC).", "a molecule's r²SCAN+rVV10 relaxation in VASP, and its single points in the other functionals (2 atoms): 496 s on 16 vCPUs (AMD EPYC)."]}